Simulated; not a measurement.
{"formula": "LaCr2C2", "space_group": "I4/mmm", "property": "magnetic ground state among collinear orders", "method": {"name": "r²SCAN", "program": "dft", "known_error": "On metals of V to Ni other than oxides and halides in our tests, it told rightly whether a magnet has a net moment or is an antiferromagnet in 82 of 96, made strong magnets' net moments 14% too large on average, and gave moments to 13 of 22 that have no magnetic order. Its competing phases and elements may have used any of our builds. Put on one zero, their energies agreed within 0.13 meV per atom in nine of ten, but about one magnetic run in fifty ended in another state."}, "notes": ["The moments are spins alone, and a site's is that within a sphere whose radius is about 0.4 of its atom's shortest bond.", "r²SCAN puts the magnetic metals Cr, Fe and Co too low in energy beside many of their compounds, so one that has been made can seem unstable, most of all where that element is among its competing phases.", "Plain r²SCAN's moments in the antiferromagnetic metals that we tested were about right where the measured ones are large, but 1 to 2 μB too high where those are about 2 μB or less. Plain r²SCAN also gives moments, small or large, to many metals that have no magnetic order."], "caution": "Some of these results are doubtful; see the notes after them.", "values": {"magnetic_order": "antiferromagnetic", "kind_of_order_is_decided_in_this_method": true, "net_moment_μB_per_formula_unit": 0.0, "site_moments_μB": {"Cr": [1.17, -1.17]}, "list_of_orders": [{"order": "the ground state's order (spins opposed in all of the Cr–Cr pairs at 2.43 Å and all at 5.59 Å)", "energy_meV_per_magnetic_atom": -74}, {"order": "spins opposed in all of the Cr–Cr pairs at 2.43 Å and none at 5.59 Å", "energy_meV_per_magnetic_atom": -49}, {"order": "spins opposed in none of the Cr–Cr pairs at 2.43 Å and all at 5.59 Å (0.7 μB on Cr)", "energy_meV_per_magnetic_atom": -4.7}, {"order": "parallel spins (0.5 μB on Cr)", "energy_meV_per_magnetic_atom": 0}]}, "structure": {"cell": {"a": 3.435, "c": 11.188}, "sites": [["La", "2a", 0, 0, 0], ["Cr", "4d", 0, 0.5, 0.25], ["C", "4e", 0, 0, 0.3475]], "relaxed_in": "r²SCAN", "starting_structure": "a calculated one from the Alexandria database"}, "ground_state": {"method": "r²SCAN", "program": "dft", "energy_above_hull_meV_per_atom": 88}, "notes_on_the_results": {"notes": ["By their coarse meshes of k-points, the list's energies can be several meV off.", "Spins are opposed in all of the Cr–Cr pairs at 2.43 Å and in none at 3.43 Å. The spins form alternating (101) layers, 1.6 Å apart.", "This is the lowest state found from 22 collinear starts. The list's distances and energies, per Cr, are from rougher runs with fewer k-points, on one structure close to the final one. With the two compared states relaxed and with the full k-points, this state lies 66 meV per Cr below parallel spins. The list leaves out further states, from +12.5 up."]}}